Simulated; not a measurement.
{"formula": "CsCOF3", "space_group": "P2_1/c", "property": "Seebeck coefficient against doping and temperature", "of": {"carriers": "holes"}, "method": {"name": "Boltzmann equation at a constant relaxation time, on HSE06's bands with spin–orbit coupling, as our own script fitted them to its levels and r²SCAN's", "program": "The DFT code and BoltzTraP2 26.3.1", "known_error": "In our only tests with gaps over 1 eV in r²SCAN, on three oxides and TiCoSb, whose gaps reach 2.2 eV, it fell short of all 14 measured coefficients, typically by a third. Our checks add no k-points between the lines that a note describes, so a value can occasionally be off by several times what they show, above all where many bands cross near an edge, as in a supercell."}, "notes": ["Each mass is that of one parabolic band with as many holes and the same conductivity or Seebeck coefficient.", "The values without an axis are for grains of all orientations side by side. In so low a symmetry the axes are the conductivity's principal ones, which are found anew at each doping and temperature.", "While one sign of carrier conducts, the coefficient depends on how the relaxation time changes with energy, and not on its length. The second set of values has scattering in proportion to the density of states, which in doped crystals missed measurements by more, nearly always falling short, and sometimes had the wrong sign.", "Doping only moves the Fermi level in the static crystal's bands, which is crude at 10²¹ per cm³. Phonon drag and polarons are left out, and whether the crystal can be so doped or so heated isn't calculated.", "The remaining notes are on the crystal's structure and ground state.", "The gap of a halide in r²SCAN is typically 25 to 35% too narrow, by our tests."], "caution": "Some of these results are doubtful; see the notes after them.", "structure": {"cell": {"a": 5.906, "b": 7.764, "c": 9.513, "beta": 90.67}, "sites": [["Cs", "4e", 0.2289, 0.1567, 0.1811], ["C", "4e", 0.2397, 0.7062, 0.0645], ["O", "4e", 0.0689, 0.7076, 0.5818], ["F", "4e", 0.2659, 0.6282, 0.9324], ["F", "4e", 0.2746, 0.5668, 0.1582], ["F", "4e", 0.4504, 0.703, 0.5797]], "relaxed_in": "r²SCAN", "starting_structure": "a calculated one from the Materials Project"}, "values": {"net_doping_per_cm3": [1e+18, 1e+19, 1e+20, 1e+21], "seebeck_coefficient_microvolt_per_K": {"300 K": [812, 614, 416, 218], "600 K": [880, 681, 483, 285], "900 K": [900, 702, 503, 304]}, "seebeck_coefficient_with_scattering_by_density_of_states_microvolt_per_K": {"300 K": [786, 588, 390, 193], "600 K": [869, 671, 472, 276], "900 K": [898, 699, 501, 302]}, "seebeck_coefficient_by_axis_microvolt_per_K": {"best conducting": {"300 K": [811, 612, 414, 216], "600 K": [883, 684, 486, 289], "900 K": [907, 708, 510, 311]}, "second": {"300 K": [805, 607, 408, 210], "600 K": [868, 670, 472, 273], "900 K": [890, 691, 493, 294]}, "third": {"300 K": [835, 636, 438, 243], "600 K": [893, 694, 496, 297], "900 K": [904, 706, 507, 308]}}, "conductivity_over_relaxation_time_1e18_per_ohm_m_s": {"300 K": [0.00055, 0.0055, 0.054, 0.49], "600 K": [0.00028, 0.0028, 0.028, 0.27], "900 K": [0.0002, 0.002, 0.02, 0.19]}, "conductivity_over_relaxation_time_by_axis_1e18_per_ohm_m_s": {"best conducting": {"300 K": [0.0007, 0.007, 0.069, 0.63], "600 K": [0.00036, 0.0036, 0.036, 0.34], "900 K": [0.00026, 0.0026, 0.026, 0.25]}, "second": {"300 K": [0.00065, 0.0065, 0.065, 0.58], "600 K": [0.00031, 0.0031, 0.031, 0.29], "900 K": [0.00021, 0.0021, 0.021, 0.2]}, "third": {"300 K": [0.00028, 0.0028, 0.028, 0.26], "600 K": [0.00017, 0.0017, 0.017, 0.16], "900 K": [0.00012, 0.0012, 0.012, 0.12]}}, "fermi_level_below_the_valence_band_top_eV": {"300 K": [-0.21, -0.15, -0.09, -0.02], "600 K": [-0.46, -0.34, -0.22, -0.1], "900 K": [-0.72, -0.55, -0.37, -0.19]}, "conductivity_mass_in_electron_masses": {"300 K": [52, 52, 52, 58], "600 K": [100, 100, 100, 110], "900 K": [140, 140, 140, 150]}, "seebeck_mass_in_electron_masses": {"300 K": [12, 12, 12, 11], "600 K": [9.9, 9.9, 9.9, 9.7], "900 K": [7.8, 7.8, 7.8, 7.6]}, "highest_power_factor_over_relaxation_time_1e10_W_per_m_K2_s": {"300 K": 2.3, "600 K": 2.2, "900 K": 1.8}, "doping_at_that_power_factor_per_cm3": {"300 K": 1e+21, "600 K": 1e+21, "900 K": 1e+21}, "seebeck_coefficient_at_that_power_factor_microvolt_per_K": {"300 K": 218, "600 K": 285, "900 K": 304}, "gap_of_these_bands_eV": 8.0}, "ground_state": {"method": "r²SCAN", "program": "dft", "energy_above_hull_meV_per_atom": 0, "magnetic_order": "none"}, "notes_on_the_results": {"notes": ["The holes are so heavy that they may hop rather than move in bands, which the calculation assumes.", "The bands are r²SCAN's, corrected by a fit to HSE06's own levels at 36 k-points. Near the edges the fit misses a point that is left out of it by about 2 meV, on average.", "The bands have a gap of 8.00 eV, against a gap of 6.92 eV in r²SCAN with spin–orbit coupling.", "Within 0.3 eV of their top, the valence bands have maxima at the zone-boundary point k = (0.5, 0, 0) (one valley), at the zone-boundary point k = (0.5, 0, −0.5) (one valley, 0.01 eV lower), at the zone-boundary point k = (0.5, 0.5, −0.5) (one valley, shared by 2 bands, 0.06 eV lower), at the zone-boundary point k = (0.5, 0, 0) (one valley, 0.10 eV lower) and further off at other points. Here k is in the reciprocal axes of the conventional cell. Valleys with a barrier of under 15 meV between them count as one. Where two bands cross, the interpolation can make the crossing look like a valley.", "The sums count the calculated bands' states within 1.2 eV of the band edges, with BoltzTraP2's limit on the Fermi function's argument (fd._FD_XMAX) set to 60. For the second set, our script finds the mean squared velocity at each energy in bins of 0.005 meV, on up to eight randomly shifted k-meshes.", "BoltzTraP2 interpolated the bands from 354 k-points that symmetry leaves distinct, and misses further points near the edges by about 1 meV. The crystal's lattice planes lie up to 9.5 Å apart, so each k-point near a band edge was put on a line of 12 across the zone, at right angles to those planes. As a check, the sums were repeated with lines of half as many, and with a Fourier series that is smoother from one line to the next, each time with other random shifts. That changes the given tables of Seebeck coefficients and conductivities by 3% or less, with a coefficient's size taken as at least 86 μV/K and at most 500.", "The highest power factor is sought among the dopings of 10¹⁷ to 10²¹ per cm³ that give the coefficient the carriers' own sign, and leave the Fermi level within 0.5 eV of the gap. At 300, 600 and 900 K it is still rising at one of those limits."]}, "run_times": {"this_property": ["r²SCAN+SOC single point with band energies, 5 runs (24 atoms, 24 k-points): from 12 s (bands at 4 k-points) to 79 s (bands at 81 k-points) on 16 vCPUs (AMD EPYC), summing to 3.0 min.", "Gaussian-process model of a hybrid's correction to the bands, 3 runs: 1 to 2 s each on 4 vCPUs (Intel Xeon), summing to 4 s.", "HSE06+SOC single point with band energies, 3 runs (24 atoms, 12 k-points, light settings): from 79 s to 2.2 min (both of those: bands at 9 k-points) on 32 vCPUs, summing to 5.2 min.", "r²SCAN+SOC single point with band energies, 3 runs (24 atoms, 24 k-points, bands at 82 k-points): 64 s to 3.0 min each on 16 vCPUs (Intel Xeon), summing to 6.2 min.", "BoltzTraP2, band interpolation and Boltzmann transport, 3 runs (24 atoms, 10 bands): from 15 s (354 irreducible k-points) to 17 s (240 irreducible k-points) on 4 vCPUs (AMD EPYC), summing to 48 s.", "BoltzTraP2, band interpolation and search for valleys (24 atoms, 10 bands, 114 irreducible k-points): 3 s on 4 vCPUs (AMD EPYC).", "Together these used 5.3 vCPU-hours."]}}